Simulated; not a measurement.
{"formula": "Sr3CoRhO6", "space_group": "C2/c", "property": "magnetic ordering temperature, exchange couplings and magnons", "method": {"name": "r²SCAN+U (U = 2.3 eV on Co) fit to collinear orders' energies, with a classical Monte Carlo", "program": "The DFT code and UppASD 6.0.2", "known_error": "On oxides and fluorides with a U it was mostly too low, and came within a quarter of the measured ordering temperature for 7 of 9 in our first test but only 1 of 11 in a second, where it gave 0.1 to 2 times the measured one, and it was far too high for a ferromagnetic iodide."}, "notes": ["These values belong to the calculated collinear order, which may well not be the real one, and another order would have others.", "The couplings are from the energies of collinear orders, with the relaxed crystal held. 24 runs were made, in cells of up to 44 atoms. The k-meshes have 36 to 75 points.", "The Curie–Weiss temperature is much rougher than an ordering temperature, and can have the wrong sign where couplings compete.", "A coupling's neighbours are the number of such pairs that an atom of its first site has, on average.", "With a U the couplings and magnons may still be too strong. Classical spins order too low, which can hide that in the temperature.", "The remaining notes are on the crystal's structure and ground state.", "r²SCAN+U can choose the wrong magnetic order, or give one to a crystal that really has none.", "With a U, an order of the d orbitals can distort a crystal far more than it really does."], "caution": "Some of these results are doubtful; see the notes after them.", "structure": {"cell": {"a": 9.311, "b": 9.628, "c": 6.588, "beta": 93.9}, "sites": [["Sr", "4e", 0, 0.1147, 0.25], ["Sr", "8f", 0.1829, 0.4318, 0.3819], ["Co", "4e", 0, 0.7439, 0.25], ["Rh", "4c", 0.25, 0.25, 0], ["O", "8f", 0.0572, 0.3463, 0.0296], ["O", "8f", 0.1275, 0.0885, 0.908], ["O", "8f", 0.2295, 0.3169, 0.714]], "relaxed_in": "r²SCAN+U (U = 2.3 eV on Co)", "starting_structure": "a guess, made by putting other elements into another crystal's structure, and relaxing or resizing it with learned potentials"}, "values": {"curie_temperature_K": null, "mean_field_temperature_K": 82, "curie_weiss_temperature_K": 69, "model_keeps_the_order": null, "magnon_bandwidth_meV": null, "mean_spins_with_what_they_induce_μB": {"Co": 3.0, "Rh": 1.0}, "chief_couplings": [{"pair": "Co–Rh", "distance_Å": 2.76, "neighbours": 2, "J_meV": 4.84}, {"pair": "Co–Rh", "distance_Å": 5.6, "neighbours": 2, "J_meV": -0.14}, {"pair": "Co–Rh", "distance_Å": 5.6, "neighbours": 2, "J_meV": -0.09}, {"pair": "Co–Rh", "distance_Å": 5.69, "neighbours": 2, "J_meV": -0.21}, {"pair": "Rh–Rh", "distance_Å": 5.52, "neighbours": 2, "J_meV": 3.93}, {"pair": "Rh–Rh", "distance_Å": 5.83, "neighbours": 4, "J_meV": 0.71}, {"pair": "Rh–Rh", "distance_Å": 5.88, "neighbours": 2, "J_meV": -0.22}, {"pair": "Rh–Rh", "distance_Å": 6.59, "neighbours": 2, "J_meV": 0.41}, {"pair": "Rh–Rh", "distance_Å": 6.7, "neighbours": 2, "J_meV": 0.17}, {"pair": "Co–Co", "distance_Å": 5.52, "neighbours": 2, "J_meV": 6.77}, {"pair": "Co–Co", "distance_Å": 5.88, "neighbours": 2, "J_meV": -0.19}, {"pair": "Co–Co", "distance_Å": 5.93, "neighbours": 2, "J_meV": -0.11}, {"pair": "Co–Co", "distance_Å": 6.59, "neighbours": 2, "J_meV": -0.16}]}, "ground_state": {"method": "r²SCAN+U", "program": "dft", "energy_above_hull_meV_per_atom": 0, "magnetic_order": "ferromagnetic", "kind_of_order_is_decided_in_this_method": false}, "notes_on_the_results": {"notes": ["They are fitted to E = −Σ J e·e over pairs of unit vectors, so a positive J favours parallel spins. There are 16 couplings, out to 6.7 Å, which take in those of longer bonds. Of the couplings, 3 are too small to tell from none, and taken as none. The fit misses the energies by 0.07 meV per spin, where those energies span 16 meV per spin.", "All of one atom's couplings add up to: Co +21.4, Rh +20.2 meV.", "Cooled in UppASD, the model ends in a spiral or canted state, 0.05 meV per spin below this order. That gain is 0.5% of the cooled state's energy. In that state the Rh–Rh pairs at 5.83 Å that are parallel in this order have a mean cosine of +0.57, and the Rh–Rh pairs at 6.59 Å that are parallel in this order have a mean cosine of −0.20. The gain is under twice what the fit misses its own energies by, so it doesn't show which state is really lower.", "In a classical Monte Carlo (UppASD) the cooled state orders at 20 K, against 82 K in mean field. Since that state isn't the collinear order that was calculated, only the mean-field figure, which is nearly the same for both, is given as a value. In two directions or three the order has next to no stiffness against a slow twist, since its couplings are weak there, or cancel. The Monte Carlo's figure then rests on what little holds the order together, and on the shape of the sample that was simulated, so it isn't given as a value. Whether and where the real crystal orders would also depend on quantum fluctuations and on the anisotropy, which is left out.", "With the same couplings, quantum spins that all had one S would have mean-field and Curie–Weiss temperatures (S + 1)/S times as large as these classical ones. But the model's moments differ in size, and if the real spins do too, no such factor holds.", "The remaining notes are on the crystal's structure and ground state.", "The crystal's relaxation began in space group R-3c with 22 atoms in the primitive cell, and didn't keep that symmetry.", "The magnetic order is undecided, since the lowest states are too close to rank with confidence.", "The crystal has moments on Rh, which has no U, and in our tests on such compounds the gap in r²SCAN+U was typically a third of HSE06's.", "The ground state leaves out spin–orbit coupling, which is strong on Rh, and can change or remove the moments, and with them the order and any gap."]}, "run_times": {"this_property": ["r²SCAN+U single point, 24 runs (spin-polarised): from 17 s (22 atoms, 75 k-points) to 1.9 min (44 atoms, 40 k-points) on 16 vCPUs (AMD EPYC), summing to 20 min.", "UppASD, classical Heisenberg Monte Carlo temperature scan with the model's ground state (4 spins and 36 couplings per cell, supercells of some thousands of spins): 67 s on 16 vCPUs (AMD EPYC).", "Together these used 5.7 vCPU-hours."]}}